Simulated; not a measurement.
{"formula": "CuNiGaF6", "space_group": "P-31c", "property": "band gap", "method": {"name": "HSE06, without phonons or spin–orbit coupling", "program": "dft", "known_error": "In our tests on 44 magnetic insulators of 3d metals, HSE06 missed the measured gap, mostly an edge of absorption, by 0.7 eV on average, and was usually too wide."}, "notes": ["HSE06 can hold up moments and open a false gap in a compound that is really a metal, as many with one d electron or a mixed valence are.", "The remaining notes are on the crystal's structure and ground state.", "r²SCAN+U can choose the wrong magnetic order, or give one to a crystal that really has none."], "caution": "The crystal's structure or ground state is in some doubt; see the notes after the results.", "values": {"band_gap_eV": 2.32, "gap_type": "direct", "valence_top_at": "Γ", "conduction_bottom_at": "Γ", "least_direct_gap_eV": 2.32, "sizes_of_the_largest_moments_within_atomic_spheres_μB": {"Ni": 1.76}}, "structure": {"cell": {"a": 5.154, "c": 9.231}, "sites": [["Cu", "2b", 0, 0, 0], ["Ni", "2c", "1/3", "2/3", 0.25], ["Ga", "2d", "2/3", "1/3", 0.25], ["F", "12i", 0.0162, 0.366, 0.6372]], "relaxed_in": "r²SCAN+U (U = 2.4 eV on Ni)", "starting_structure": "a calculated one from the Alexandria database"}, "ground_state": {"method": "r²SCAN+U", "program": "dft", "energy_above_hull_meV_per_atom": 117, "band_gap_eV": 0.39, "magnetic_order": "antiferromagnetic", "kind_of_order_is_decided_in_this_method": false}, "notes_on_the_results": {"notes": ["The remaining notes are on the crystal's structure and ground state.", "The magnetic order is undecided, since the lowest states are too close to rank with confidence.", "The gap depends on the order: in r²SCAN+U and on the same k-points, another state, with a net moment of 2.0 μB per formula unit, has a gap that is 0.06 eV narrower."]}, "run_times": {"this_property": ["HSE06 single point with band energies (18 atoms, 48 k-points, bands at 3 k-points, spin-polarised): 85 s on 16 vCPUs (AMD EPYC)."]}}